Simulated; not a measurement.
{"formula": "DyCuSn", "space_group": "P6_3/mmc", "property": "Bader charges", "method": {"name": "r²SCAN, with Bader's analysis of the density", "program": "our DFT code", "known_error": "In our tests on ten compounds of lanthanides with 4f in the core, our DFT code's charge on the lanthanide was 0.03 to 0.08 e higher than VASP's, and no other element's differed by more."}, "notes": ["A Bader charge is not an oxidation state: in a salt it's usually smaller, and in an alloy it also counts how the atoms share the space.", "Our own script averages the atoms' charges, and gives any maximum of the density on a bond between two like atoms of a non-metal or metalloid to those atoms.", "Electrons between the atoms, as in an electride, count as an atom's unless the density has a maximum there.", "The values leave out spin–orbit coupling.", "The remaining notes are on the crystal's structure and ground state.", "A real form can lie above another if it is made at high pressure or temperature. DFT can also misrank two forms, as r²SCAN puts rutile above anatase, and hcp Co above bcc.", "Dy is calculated as trivalent, with its 4f electrons held in the core, so their moment and levels are left out. Its PAW file is pslibrary's, regenerated with an added f projector that was set by agreement with VASP.", "The ground state's values with spin–orbit coupling are our DFT code's without it, plus the changes that VASP finds in r²SCAN, since our DFT code can't add it with our PAW files that hold 4f electrons in the core."], "values": {"mean_charges_e": {"Dy": 1.56, "Cu": -0.53, "Sn": -1.02}, "mean_basin_volumes_Å3": {"Dy": 17.7, "Cu": 18.1, "Sn": 29.0}}, "structure": {"cell": {"a": 4.466, "c": 7.507}, "sites": [["Dy", "2a", 0, 0, 0], ["Cu", "2c", "1/3", "2/3", 0.25], ["Sn", "2d", "1/3", "2/3", 0.75]], "relaxed_in": "r²SCAN", "starting_structure": "a calculated one from the Materials Project"}, "ground_state": {"method": "r²SCAN", "program": "our DFT code", "energy_above_hull_meV_per_atom": 52, "magnetic_order_without_4f_moments": "none"}, "notes_on_the_results": {"notes": ["The remaining notes are on the crystal's structure and ground state.", "The crystal lies 52 meV per atom above another structure of this formula, one from the Materials Project in space group P6_3mc."]}, "run_times": {"this_property": ["Our DFT code, r²SCAN single point with Bader charges (6 atoms, 847 k-points): 18 s on 4 vCPUs (AMD EPYC)."]}}